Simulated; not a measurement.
{"formula": "Tl2Ge2Se5", "space_group": "C2/c", "property": "orbital make-up of the electronic states", "method": {"name": "r²SCAN+rVV10, with Löwdin's projections of the states", "program": "our DFT code", "known_error": "In our tests on 61 crystals, our DFT code and VASP agreed within 0.05 eV on a centre and 1 point on a share nine times in ten, but another choice of orbitals often changes a share by 10 to 60% of itself, and typically moves a centre by 0.1 eV, or by 0.3 for an early metal's d and 0.7 for a metal's p."}, "notes": ["Our DFT code projects the states on free atoms' orbitals, made orthogonal by Löwdin's method, and our own script averages over energy, so counts and shares are approximate.", "A shell's centre is the mean energy of the middle 80% of its filled states, over all its element's atoms, and its marks are the means around their 10% and 90% points. Its count includes its share of the bonds, so a formally empty shell has one too.", "Energies are from the valence-band top, and states are counted down to −17 eV. A shell may have gaps between its marks, so its centre is a mean and needn't be a level. Weight in a distant band can pull a mark far out, and the centre too.", "The shares of the highest filled and the lowest empty state are means over any states that are degenerate with them. Those within 0.3 eV can differ, since a flatter band nearby can outweigh that state.", "The rest of the states lies in shells that aren't named, such as most elements' outer s, or in no orbital, as between the atoms.", "These states are calculated without spin–orbit coupling, which would split Se 4p and Tl 6p.", "The remaining notes are on the crystal's structure and ground state.", "The gap in r²SCAN+rVV10 is typically 20 to 30% too narrow, by our tests."], "structure": {"cell": {"a": 15.604, "b": 15.494, "c": 9.002, "beta": 107.2}, "sites": [["Tl", "8f", 0.1397, 0.0601, 0.0962], ["Tl", "8f", 0.1727, 0.3685, 0.405], ["Ge", "8f", 0.068, 0.2022, 0.6104], ["Ge", "8f", 0.1079, 0.375, 0.913], ["Se", "4e", 0, 0.5307, 0.25], ["Se", "4e", 0, 0.8953, 0.25], ["Se", "8f", 0.0458, 0.2843, 0.0663], ["Se", "8f", 0.1209, 0.1225, 0.4431], ["Se", "8f", 0.1846, 0.287, 0.7739], ["Se", "8f", 0.217, 0.4568, 0.0834]], "relaxed_in": "r²SCAN+rVV10", "starting_structure": "a measured one from the Crystallography Open Database"}, "values": {"filled_shells": {"Tl 6s": {"electrons_per_atom": 1.9, "centre_eV": -4.15, "lower_mark_eV": -5.6, "upper_mark_eV": -0.6}, "Tl 6p": {"electrons_per_atom": 1.0, "centre_eV": null, "lower_mark_eV": null, "upper_mark_eV": -0.6}, "Ge 4s": {"electrons_per_atom": 1.3, "centre_eV": -9.66, "lower_mark_eV": -14.3, "upper_mark_eV": -6.2}, "Ge 4p": {"electrons_per_atom": 2.3, "centre_eV": null, "lower_mark_eV": null, "upper_mark_eV": -2.3}, "Se 4p": {"electrons_per_atom": 4.4, "centre_eV": -2.28, "lower_mark_eV": -5.8, "upper_mark_eV": -0.5}}, "shares_within_0.3_eV_of_the_valence_band_top_percent": {"Se 4p": 75, "Tl 6s": 17, "Tl 6p": 5, "Ge 4p": 1, "the rest": 2}, "shares_within_0.3_eV_of_the_conduction_band_bottom_percent": {"Se 4p": 44, "Ge 4s": 25, "Tl 6p": 19, "Ge 4p": 4, "Tl 6s": 1, "the rest": 8}, "shares_of_the_highest_filled_state_percent": {"Se 4p": 75, "Tl 6s": 20, "Tl 6p": 3, "Ge 4p": 1, "the rest": 1}, "shares_of_the_lowest_empty_state_percent": {"Se 4p": 39, "Tl 6p": 27, "Ge 4s": 24, "Ge 4p": 1, "Tl 6s": 1, "the rest": 7}}, "ground_state": {"method": "r²SCAN+rVV10", "program": "our DFT code", "energy_above_hull_meV_per_atom": 0, "magnetic_order": "none"}, "notes_on_the_results": {"notes": ["Part of Tl 6p lies far down, among the s bands, which pull its lower mark down to −13.1 eV, and can pull its centre too, which comes out at −3.64 eV, so neither is given as a value.", "Part of Ge 4p lies far down, among the s bands, which pull its lower mark down to −13.1 eV, and can pull its centre too, which comes out at −5.57 eV, so neither is given as a value."]}, "run_times": {"this_property": ["Our DFT code, r²SCAN+rVV10 single point with density of states (36 atoms, 3×3×3 k-mesh, 252-point k-mesh for the density of states): 4.5 min on 16 vCPUs (AMD EPYC)."]}}